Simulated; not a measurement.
{"formula": "CsCrO3Cl", "space_group": "Pnma", "property": "electric field gradients and quadrupole couplings", "method": {"name": "r²SCAN", "program": "dft", "known_error": "In our tests on 74 crystals, 83 quadrupole couplings of various elements lay typically 10% from the measured ones, and within 25% four times in five, though small ones can be far off."}, "notes": ["The gradients are for atoms at rest. Vzz is the tensor's principal value of largest size. A coupling is the size of eQVzz/h, for the isotope's tabulated quadrupole moment Q (Stone, IAEA, INDC(NDS)-0833, 2021). A site's number counts its element's sites in the structure's order.", "The remaining notes are on the crystal's structure and ground state.", "In a chromate or an alkali metal's vanadate, the gap in r²SCAN can be too wide, as four were by 15 to 23% in our tests."], "caution": "Some of these results are doubtful; see the notes after them.", "structure": {"cell": {"a": 9.88, "b": 6.018, "c": 8.779}, "sites": [["Cs", "4c", 0.2086, 0.25, 0.1171], ["Cr", "4c", 0.0166, 0.25, 0.7363], ["Cl", "4c", 0.1084, 0.25, 0.5101], ["O", "4c", 0.3558, 0.25, 0.7834], ["O", "8d", 0.0643, 0.0312, 0.8249]], "relaxed_in": "r²SCAN", "starting_structure": "a calculated one from the Materials Project"}, "values": {"sites": {"Cs": {"Vzz_1e21_V_per_m2": -1.6, "asymmetry": 0.8, "isotope": "133Cs", "quadrupole_coupling_size_MHz": 0.132, "highest_NQR_line_MHz": 0.026}, "Cr": {"Vzz_1e21_V_per_m2": 6.52, "asymmetry": 0.04, "isotope": "53Cr", "quadrupole_coupling_size_MHz": 23.7, "highest_NQR_line_MHz": 11.8}, "Cl": {"Vzz_1e21_V_per_m2": 15.2, "asymmetry": 0.01, "Vzz_axis": "towards a neighbouring Cr", "isotope": "35Cl", "quadrupole_coupling_size_MHz": 30.0, "highest_NQR_line_MHz": 15.0}, "O1": {"Vzz_1e21_V_per_m2": -5.63, "asymmetry": 0.81, "isotope": "17O", "quadrupole_coupling_size_MHz": 3.49, "highest_NQR_line_MHz": 0.951}, "O2": {"Vzz_1e21_V_per_m2": -5.71, "asymmetry": 0.81, "isotope": "17O", "quadrupole_coupling_size_MHz": 3.54, "highest_NQR_line_MHz": 0.964}}}, "ground_state": {"method": "r²SCAN", "program": "dft", "energy_above_hull_meV_per_atom": 0, "magnetic_order": "none"}, "notes_on_the_results": {"notes": ["Among the atoms of Cl, Vzz lies along 2 different directions.", "By Löwdin's projections, Cl's p orbital along the axis of Vzz holds 1.62 electrons, and the two across it 1.86 each on average. These counts move charge from anions to cations, so they compare only between sites with like neighbours, and to about 0.03 electron. In our tests such counts followed large changes of a gradient, but not always those of about 10%.", "Where the asymmetry is near 1, Vzz's sign and axis say little."]}, "run_times": {"this_property": ["r²SCAN single point with electric field gradients (24 atoms, 72 k-points): 13 s on 16 vCPUs (AMD EPYC).", "r²SCAN single point (24 atoms, 72 k-points): 24 s on 16 vCPUs (AMD EPYC).", "Together these used 9.9 vCPU-minutes."]}}